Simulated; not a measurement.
{"formula": "YRuB4", "space_group": "Pbam", "property": "orbital make-up of the electronic states", "method": {"name": "r²SCAN, with Löwdin's projections of the states", "program": "our DFT code", "known_error": "In our tests on 61 crystals, our DFT code and VASP agreed within 0.05 eV on a centre and 1 point on a share nine times in ten, but another choice of orbitals often changes a share by 10 to 60% of itself, and typically moves a centre by 0.1 eV, or by 0.3 for an early metal's d and 0.7 for a metal's p."}, "notes": ["Our DFT code projects the states on free atoms' orbitals, made orthogonal by Löwdin's method, and our own script averages over energy, so counts and shares are approximate.", "A shell's centre is the mean energy of the middle 80% of its filled states, over all its element's atoms, and its marks are the means around their 10% and 90% points. Its count includes its share of the bonds, so a formally empty shell has one too.", "Energies are from the Fermi level, and states are counted down to −12 eV, or −17 for Y 4d and B 2p. A shell may have gaps between its marks, so its centre is a mean and needn't be a level. Weight in a distant band can pull a mark far out, and the centre too.", "Densities of states are of both spins, and are converged to about 5%, except beside narrow peaks and in dips. Those at the Fermi level are averaged over about 0.1 eV, so beside a steep edge they take in its tail.", "The rest of the states lies in shells that aren't named, such as most elements' outer s, or in no orbital, as between the atoms. Most metals' empty p shells aren't projected on, so their neighbours' counts and shares take in part of that weight.", "The d shell of Y is wide enough to take in part of the neighbours' states, so its weight in the filled states and at the Fermi level can be too high."], "values": {"filled_shells": {"Y 4d": {"electrons_per_atom": 2.0, "centre_eV": -4.24, "lower_mark_eV": -9.9, "upper_mark_eV": -1.3}, "Ru 4d": {"electrons_per_atom": 7.0, "centre_eV": -3.33, "lower_mark_eV": -6.9, "upper_mark_eV": -1.0}, "B 2p": {"electrons_per_atom": 2.5, "centre_eV": -4.75, "lower_mark_eV": -9.5, "upper_mark_eV": -1.8}}, "states_at_the_fermi_level_per_eV_per_atom": 0.13, "mean_states_per_eV_per_atom_in_ranges_from_the_fermi_level": {"−1.5 to 0 eV": 0.22, "−0.3 to 0 eV": 0.12, "0 to 0.3 eV": 0.21, "0 to 1.5 eV": 0.23}, "shares_at_the_fermi_level_percent": {"Ru 4d": 48, "B 2p": 35, "Y 4d": 14, "the rest": 3}, "states_at_the_fermi_level_per_eV_per_atom_of_its_element": {"Y 4d": 0.11, "Ru 4d": 0.38, "B 2p": 0.07}}, "structure": {"cell": {"a": 5.948, "b": 11.507, "c": 3.554}, "sites": [["Y", "4g", 0.1283, 0.15, 0], ["Ru", "4g", 0.1399, 0.4075, 0], ["B", "4h", 0.0243, 0.6913, 0.5], ["B", "4h", 0.1118, 0.5465, 0.5], ["B", "4h", 0.1368, 0.9698, 0.5], ["B", "4h", 0.2119, 0.8148, 0.5]], "relaxed_in": "r²SCAN", "starting_structure": "a calculated one from the Materials Project"}, "ground_state": {"method": "r²SCAN", "program": "our DFT code", "energy_above_hull_meV_per_atom": 0, "magnetic_order": "none"}, "notes_on_the_results": {"notes": ["Within 1.5 eV of the Fermi level the density of states, per eV and atom and averaged over about 0.1 eV, is highest (0.38) at −0.85 eV. It stays above half of that from −1.13 to −0.43 eV. Within 1.5 eV of the Fermi level it is lowest (0.12) at −0.15 eV."]}, "run_times": {"this_property": ["Our DFT code, r²SCAN single point with density of states (24 atoms, 180 k-points, 1,254-point k-mesh for the density of states): 40 s on 16 vCPUs (AMD EPYC)."]}}